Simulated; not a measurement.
{"property": "hyperfine couplings of a paramagnetic defect, as ESR and ENDOR would see them", "host": "monoclinic ZrO₂", "formula": "ZrO2", "defect": "Si on a site of Zr next to an interstitial O", "symbol": "Si_Zr–O_i", "charge": -1, "spin_S": "1/2", "method": "Every coupling is calculated by DFT, and not measured, in the plane-wave PAW program VASP 6.6.1 (a patched build), with the tensors as in Szász, Hornos, Marsman and Gali (Phys. Rev. B 88, 075202). Each is under its method's name: the screened hybrid HSE06; DD-PBE0, an unscreened hybrid with a share of 1/ε∞ = 0.206 of exact exchange (with ε∞ from r²SCAN in our DFT code); the meta-GGA r²SCAN; or the GGA PBEsol. With less exact exchange a trapped carrier tends to spread further. The cell has 144 sites, on r²SCAN's lattice from our DFT code, with the Γ point alone, a cutoff of 400 eV and the PAW files O, Si_GW and Zr_sv_GW. The starting structure and the spin came from an earlier search over sites, shapes and spins, in r²SCAN and HSE06 in our DFT code. HSE06 relaxed it at that spin, aiming at forces under 0.05 eV/Å. Each method was then made self-consistent at that one structure and spin, from HSE06's orbitals. The contact term includes VASP's perturbative term for the core's polarisation at O, which VASP finds with a GGA's potential in every method. It leaves out the frozen core's polarisation at Si and Zr. The calculation is scalar-relativistic, with no spin–orbit coupling, and so has no g shift and no orbital term. It has no vibrations either. Nuclear spins, moments and abundances are from EasySpin's table, after Stone (IAEA INDC(NDS)-0658 and 0650).", "lab_check": "For nuclei other than transition-metal guests' own, the method passed its check against 73 measured couplings of 45 centres: HSE06's median error in a coupling's size was 7%, with 65 within 30%. DD-PBE0's was 7%, r²SCAN's 10% and PBEsol's 19%. HSE06's median error in 16 measured quadrupole couplings' sizes was 8%, and 58 of 71 centres had the point group of their source's model. Signs weren't checked, and many of the measured values were read from abstracts or from others' tables. Another 8 measured centres have no finished calculation.", "known_error": "In tests in HSE06 on a few centres, the largest coupling of the atom with the most spin changed by up to 7% in a cell twice as large (5 centres, in SiC, AlN, Si₃N₄ and HfO₂), by up to 3% with a higher cutoff and finer grids (9 centres), and by under 1% when relaxed further (10). In the first two of those tests, weaker couplings changed by up to 11% and 6%. All of those were at the Γ point. For five more centres in smaller cells of InGaZnO₄, In₂O₃ and ZnO, three of them at a mean-value point, the higher cutoff and finer grids changed none by over 4%. In narrower gaps the spin reaches further, and the errors are larger: for Se⁺ in Si, in PBEsol, 512 sites on a mesh changed the nearest Si's coupling by about 20%, and a weaker one by over a factor of two. Each PAW file was tested on a few small radicals or free ions, against all-electron X2C in PySCF in the same functional, with the coupling's operator by our own code. Each isotope below has VASP's error in a for the worst test with s-like spin, and for the worst with pure p or d spin, whose a comes from polarisation alone, where there was such a test. Those errors are percentages of the all-electron HSE06 value, and a positive one lies on the side away from zero. With p or d spin, much of r²SCAN's and PBEsol's difference from HSE06 in a is this error in the core's treatment, so b and the atoms' spins compare the functionals more fairly. The field gradients weren't tested in that way. Quadrupole couplings of B, Zn, Ga, Ge and In may be somewhat off. Searching 61 defects again, with three times the random moves, found a lower state at 7 of their 183 stable charges (4%).", "definitions": "Couplings are for H = S·A·I, with the state's whole spin S, and include the sign of the isotope's magnetic moment. The isotropic part a is the contact term. The axial part b is half of the dipolar principal value of largest size, so an axial tensor has a + 2b along its axis and a − b across it. At g = 2, 28.0 MHz splits a line by 1 mT. Vzz is the electric field gradient's principal value of largest size, and η is |Vxx − Vyy|/|Vzz|. In the methods other than HSE06, b and Vzz are from the principal values whose axes lie nearest to HSE06's. An atom's spin is the net spin, in electrons, of all the space that is nearer to it than to any other atom, so a vacancy's is shared among its neighbours. The parts by angular momentum are those within its PAW sphere, which misses much of a diffuse orbital and can take in some of a neighbour's. Places are in Å from the defect's middle. They and the axes are in the Cartesian frame of the primitive cell below. A small v is a vacancy.", "notes": ["In the search this charge was never the lowest, at any Fermi level in the gap, so it would be seen only out of equilibrium, as after light or irradiation.", "A small a of Zr is rough, and wasn't used in finding the point group. The couplings were calculated with VASP's fine grid doubled. "], "structure_in_HSE06": {"in_words": "One O lies between the sites, with 1 Si at 1.63 Å, 4 O at 1.99 to 2.57 Å and 1 Zr at 2.26 Å. One Si lies 0.76 Å from a 7-fold site of Zr, with 4 O at 1.63 to 1.65 Å. Those two atoms are 1.63 Å apart.", "atoms_as_element_x_y_z_spin": ["O 0.80 0.09 0.12 0.47", "Si -0.80 -0.09 -0.12 0.01", "O -1.44 1.00 0.91 0.01", "O -1.78 -1.40 -0.16 0.00", "O -1.01 0.38 -1.68 0.00", "O 1.82 0.99 -1.34 0.47", "Zr 1.93 1.99 0.58 -0.01", "O 1.09 0.88 2.24 0.02", "O 1.07 -2.17 -1.22 0.00", "O 0.56 -2.03 1.70 0.01", "Zr -2.71 -0.90 -2.15 0.00", "Zr 2.48 -0.92 -2.11 -0.01"]}, "spin_on_all_atoms_by_element": {"HSE06": {"O": 1.01, "Si": 0.01, "Zr": -0.02}, "DD-PBE0": {"O": 1.01, "Si": 0.01, "Zr": -0.02}, "r²SCAN": {"O": 1.0, "Si": 0.01, "Zr": -0.02}, "PBEsol": {"O": 0.99, "Si": 0.01, "Zr": 0.0}}, "isotopes": {"¹⁷O": {"I": "5/2", "γ/2π_MHz/T": -5.774, "Q_barn": -0.0256, "natural_abundance_percent": 0.038, "tests_on_radicals": {"with s-like spin": {"all_electron_a_in_HSE06_MHz": -275, "VASP's_error_percent": {"HSE06": 3, "r²SCAN": 15, "PBEsol": 6}}, "with pure p spin": {"all_electron_a_in_HSE06_MHz": -58.8, "VASP's_error_percent": {"HSE06": 5, "r²SCAN": 69, "PBEsol": 19}}, "VASP's_error_in_b_in_HSE06_percent": 2}}, "²⁹Si": {"I": "1/2", "γ/2π_MHz/T": -8.465, "natural_abundance_percent": 4.6832, "tests_on_radicals": {"with s-like spin": {"all_electron_a_in_HSE06_MHz": -416, "VASP's_error_percent": {"HSE06": 1, "r²SCAN": -5, "PBEsol": 2}}, "with pure p spin": {"all_electron_a_in_HSE06_MHz": -145, "VASP's_error_percent": {"HSE06": 3, "r²SCAN": -15, "PBEsol": 8}}, "VASP's_error_in_b_in_HSE06_percent": -1}}, "⁹¹Zr": {"I": "5/2", "γ/2π_MHz/T": -3.975, "Q_barn": -0.176, "natural_abundance_percent": 11.22, "tests_on_radicals": {"with pure d spin": {"all_electron_a_in_HSE06_MHz": 241, "VASP's_error_percent": {"HSE06": 16, "r²SCAN": 58}}, "with s-like spin": {"all_electron_a_in_HSE06_MHz": -255, "VASP's_error_percent": {"HSE06": -12, "r²SCAN": -9, "PBEsol": -10}}, "VASP's_error_in_b_in_HSE06_percent": 0}}}, "about_the_shells": "No symmetry was imposed on the runs. The approximate point group has those of the crystal's operations that keep the nearby atoms within 0.07 Å (0.2 Å in a flexible network, if its bonds match), and the main spins and their couplings within 15%, in HSE06 or on a mesh if one was run. Spins and tensors are averaged over it, since the supercell and its k-point often have less symmetry than the defect. Where they split like nuclei by more than that, the group found is too low. A shell is the nuclei of one element that lie about as far from the defect's middle and whose principal values match within about 5% of the largest, by symmetry or by chance. Its values are their mean, and its place, neighbours and axis are those of one of them. Only the defect's own atoms, those with the most spin and the most strongly coupled are given, and none that lies nearly as close to the defect's image in the next cell. The values are for one frozen structure, whose spin can be gathered on fewer atoms than ESR finds. A real centre that hops or tunnels between like distortions shows their average, and one on another of the host's sites may differ.", "approximate_point_group": "C1", "shells": [{"nucleus": "¹⁷O", "count": 1, "role": "the defect's own and the one with the most spin in HSE06", "place_Å": "0.80 0.09 0.12", "neighbours": "1 Si at 1.63 Å and 1 Zr at 2.26 Å", "spin_on_each_atom": {"HSE06": 0.469, "DD-PBE0": 0.466, "r²SCAN": 0.459, "PBEsol": 0.438}, "spin_in_its_sphere_in_HSE06": {"s": 0.014, "p": 0.408}, "isotropic_a_MHz": {"HSE06": -93.3, "DD-PBE0": -87.7, "r²SCAN": -111, "PBEsol": -65.3}, "core's_part_of_a_in_HSE06_MHz": 67.1, "axial_b_MHz": {"HSE06": -79.2, "DD-PBE0": -78.5, "r²SCAN": -77.6, "PBEsol": -71.7}, "principal_values_in_HSE06_MHz": [-252, -15.2, -13.0], "axis_of_b_in_HSE06": "-0.29 -0.28 0.91", "quadrupole_coupling_eQVzz/h_MHz": {"HSE06": -6.55, "DD-PBE0": -6.45, "r²SCAN": -6.15, "PBEsol": -5.59}, "η_in_HSE06": 0.7}, {"nucleus": "²⁹Si", "count": 1, "role": "the defect's own", "place_Å": "-0.80 -0.09 -0.12", "from_the_nearest_atom_with_the_most_spin_Å": 1.63, "neighbours": "4 O at 1.63 to 1.65 Å", "spin_on_each_atom": {"HSE06": 0.011, "DD-PBE0": 0.012, "r²SCAN": 0.011, "PBEsol": 0.015}, "spin_in_its_sphere_in_HSE06": {"s": -0.001, "p": 0.001, "d": 0.007}, "isotropic_a_MHz": {"HSE06": 8.53, "DD-PBE0": 7.51, "r²SCAN": 9.06, "PBEsol": 4.79}, "axial_b_MHz": {"HSE06": -2.24, "DD-PBE0": -2.25, "r²SCAN": -2.22, "PBEsol": -2.25}, "principal_values_in_HSE06_MHz": [11.7, 9.87, 4.05], "axis_of_b_in_HSE06": "0.66 -0.22 0.72"}, {"nucleus": "¹⁷O", "count": 1, "place_Å": "1.82 0.99 -1.34", "from_the_nearest_atom_with_the_most_spin_Å": 1.99, "neighbours": "1 O at 1.99 Å and 3 Zr at 2.16 to 2.17 Å", "spin_on_each_atom": {"HSE06": 0.469, "DD-PBE0": 0.462, "r²SCAN": 0.446, "PBEsol": 0.415}, "spin_in_its_sphere_in_HSE06": {"s": 0.011, "p": 0.403}, "isotropic_a_MHz": {"HSE06": -65.8, "DD-PBE0": -60.8, "r²SCAN": -84.2, "PBEsol": -42.7}, "core's_part_of_a_in_HSE06_MHz": 66.8, "axial_b_MHz": {"HSE06": -77.2, "DD-PBE0": -76.0, "r²SCAN": -73.3, "PBEsol": -65.7}, "principal_values_in_HSE06_MHz": [-220, 11.8, 11.0], "axis_of_b_in_HSE06": "-0.60 -0.47 0.64", "quadrupole_coupling_eQVzz/h_MHz": {"HSE06": -6.14, "DD-PBE0": -6.03, "r²SCAN": -5.7, "PBEsol": -5.12}, "η_in_HSE06": 0.14}, {"nucleus": "¹⁷O", "count": 1, "place_Å": "1.09 0.88 2.24", "from_the_nearest_atom_with_the_most_spin_Å": 2.29, "neighbours": "3 Zr at 2.01 to 2.16 Å and 1 O at 2.29 Å", "spin_on_each_atom": {"HSE06": 0.024, "DD-PBE0": 0.027, "r²SCAN": 0.035, "PBEsol": 0.046}, "spin_in_its_sphere_in_HSE06": {"s": 0.001, "p": 0.022}, "isotropic_a_MHz": {"HSE06": -4.86, "DD-PBE0": -4.88, "r²SCAN": -7.17, "PBEsol": -4.96}, "core's_part_of_a_in_HSE06_MHz": 3.76, "axial_b_MHz": {"HSE06": -4.77, "DD-PBE0": -5.07, "r²SCAN": -6.41, "PBEsol": -7.73}, "principal_values_in_HSE06_MHz": [-14.4, -0.17, -0.01], "axis_of_b_in_HSE06": "0.30 0.56 0.77", "quadrupole_coupling_eQVzz/h_MHz": {"HSE06": 2.63, "DD-PBE0": 2.54, "r²SCAN": 2.33, "PBEsol": 1.92}, "η_in_HSE06": 0.29}, {"nucleus": "⁹¹Zr", "count": 1, "place_Å": "1.93 1.99 0.58", "from_the_nearest_atom_with_the_most_spin_Å": 2.26, "neighbours": "8 O at 2.07 to 2.40 Å", "spin_on_each_atom": {"HSE06": -0.011, "DD-PBE0": -0.01, "r²SCAN": -0.01, "PBEsol": -0.008}, "spin_in_its_sphere_in_HSE06": {"s": -0.002, "p": -0.001, "d": -0.007}, "isotropic_a_MHz": {"HSE06": 11.7, "DD-PBE0": 10.9, "r²SCAN": 10.4, "PBEsol": 9.48}, "axial_b_MHz": {"HSE06": 0.38, "DD-PBE0": 0.35, "r²SCAN": 0.38, "PBEsol": 0.31}, "principal_values_in_HSE06_MHz": [12.4, 11.5, 11.1], "axis_of_b_in_HSE06": "0.71 0.67 0.19", "quadrupole_coupling_eQVzz/h_MHz": {"HSE06": 19.4, "DD-PBE0": 19.5, "r²SCAN": 19.3, "PBEsol": 19.4}, "η_in_HSE06": 0.54}, {"nucleus": "¹⁷O", "count": 1, "place_Å": "0.56 -2.03 1.70", "from_the_nearest_atom_with_the_most_spin_Å": 2.66, "neighbours": "3 Zr at 2.09 to 2.15 Å", "spin_on_each_atom": {"HSE06": 0.013, "DD-PBE0": 0.013, "r²SCAN": 0.015, "PBEsol": 0.019}, "spin_in_its_sphere_in_HSE06": {"s": 0.001, "p": 0.011}, "isotropic_a_MHz": {"HSE06": -6.4, "DD-PBE0": -6.4, "r²SCAN": -7.5, "PBEsol": -6.4}, "core's_part_of_a_in_HSE06_MHz": 1.71, "axial_b_MHz": {"HSE06": -2.33, "DD-PBE0": -2.41, "r²SCAN": -2.78, "PBEsol": -3.04}, "principal_values_in_HSE06_MHz": [-11.1, -4.1, -4.05], "axis_of_b_in_HSE06": "-0.13 0.83 -0.55", "quadrupole_coupling_eQVzz/h_MHz": {"HSE06": 1.02, "DD-PBE0": 1.0, "r²SCAN": 0.96, "PBEsol": 0.83}, "η_in_HSE06": 0.64}, {"nucleus": "¹⁷O", "count": 1, "place_Å": "1.81 0.57 -3.67", "from_the_nearest_atom_with_the_most_spin_Å": 3.95, "neighbours": "4 Zr at 2.15 to 2.26 Å and 1 O at 2.37 Å", "spin_on_each_atom": {"HSE06": 0.014, "DD-PBE0": 0.015, "r²SCAN": 0.017, "PBEsol": 0.02}, "spin_in_its_sphere_in_HSE06": {"s": 0.001, "p": 0.012}, "isotropic_a_MHz": {"HSE06": -5.0, "DD-PBE0": -4.95, "r²SCAN": -5.91, "PBEsol": -4.55}, "core's_part_of_a_in_HSE06_MHz": 1.97, "axial_b_MHz": {"HSE06": -2.66, "DD-PBE0": -2.75, "r²SCAN": -3.13, "PBEsol": -3.41}, "principal_values_in_HSE06_MHz": [-10.3, -2.45, -2.25], "axis_of_b_in_HSE06": "0.33 0.43 0.84", "quadrupole_coupling_eQVzz/h_MHz": {"HSE06": 1.28, "DD-PBE0": 1.27, "r²SCAN": 1.25, "PBEsol": 1.14}, "η_in_HSE06": 0.33}, {"nucleus": "⁹¹Zr", "count": 1, "place_Å": "0.30 1.80 -2.64", "from_the_nearest_atom_with_the_most_spin_Å": 3.28, "neighbours": "7 O at 2.08 to 2.21 Å", "spin_on_each_atom": {"HSE06": -0.001, "DD-PBE0": -0.001, "r²SCAN": 0.0, "PBEsol": 0.004}, "spin_in_its_sphere_in_HSE06": {"s": -0.001, "d": -0.002}, "isotropic_a_MHz": {"HSE06": 5.5, "DD-PBE0": 5.35, "r²SCAN": 5.33, "PBEsol": 5.05}, "axial_b_MHz": {"HSE06": -0.73, "DD-PBE0": -0.75, "r²SCAN": -0.78, "PBEsol": -0.92}, "principal_values_in_HSE06_MHz": [6.43, 6.04, 4.04], "axis_of_b_in_HSE06": "0.81 0.58 -0.08", "quadrupole_coupling_eQVzz/h_MHz": {"HSE06": 32.8, "DD-PBE0": 32.8, "r²SCAN": 32.3, "PBEsol": 32.9}, "η_in_HSE06": 0.68}], "agreement_between_methods": {"about": "Each is against HSE06. The overlap is 1 − Σ|s − s′|/Σ(|s| + |s′|) over all atoms, and is 1 where their spins are the same. The counts and the mean are over the shells above that have a principal value of 5 MHz or more in HSE06, and the mean is of the changes' sizes, in the principal value whose axis lies nearest to that of HSE06's largest. DD-PBE0 has nearly HSE06's share of exact exchange in this host, so their agreement is little test.", "DD-PBE0": {"overlap_of_the_atoms'_spins": 0.99, "shells_with_the_same_sign_of_a": "8 of 8", "same_strongest_shell": true, "mean_change_in_the_largest_principal_value_percent": 4}, "r²SCAN": {"overlap_of_the_atoms'_spins": 0.97, "shells_with_the_same_sign_of_a": "8 of 8", "same_strongest_shell": true, "mean_change_in_the_largest_principal_value_percent": 13}, "PBEsol": {"overlap_of_the_atoms'_spins": 0.92, "shells_with_the_same_sign_of_a": "8 of 8", "same_strongest_shell": true, "mean_change_in_the_largest_principal_value_percent": 20}}, "host_crystal": {"space_group": "P2_1/c", "primitive_cell_Å": ["5.1534 0.0000 -0.0098", "0.0000 5.2249 0.0000", "-0.8617 0.0000 5.2606"], "supercell_matrix": [[-1, -2, -1], [1, -2, 1], [-2, 1, 1]], "nearest_image_Å": 12.5}, "run_times": ["a rough start in PBEsol or PBEsol+U, an HSE06 relaxation, and the couplings in HSE06 and then in the three other methods, in VASP (145 atoms): 11,289 s on 16 vCPUs (Intel Xeon)."]}